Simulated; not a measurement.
{"formula": "ScZrPdIn", "space_group": "P4mm", "property": "plasma frequency and Fermi velocity", "method": {"name": "r²SCAN", "program": "The DFT code and BoltzTraP2 26.3.1", "known_error": "In our tests on 28 metals, its plasma frequencies missed the measured ones by 13% in the median and were mostly too high, most of all in the magnets Fe and FeSn, at 1.7 and 2.6 times the measured."}, "notes": ["BoltzTraP2 interpolated the bands from 594 irreducible k-points. The sums over the Fermi surface are at 300 K, without spin–orbit coupling. The plasma frequency is Drude's, unscreened. All electrons are taken to have one mean free path λ, which isn't calculated. Correlations that make electrons heavier are left out."], "structure": {"cell": {"a": 3.253, "c": 7.625}, "sites": [["Sc", "1a", 0, 0, 0], ["Zr", "1a", 0, 0, 0.4461], ["Pd", "1b", 0.5, 0.5, 0.2025], ["In", "1b", 0.5, 0.5, 0.7213]], "relaxed_in": "r²SCAN", "starting_structure": "a calculated one from the Alexandria database"}, "values": {"plasma_frequency_eV": 3.97, "rms_fermi_velocity_1e5_m_per_s": 4.18, "resistivity_times_mean_free_path_1e-16_ohm_m2": 13.7, "lowest_plasma_frequency_eV": 3.88, "highest_plasma_frequency_eV": 4.15, "resistivity_times_mean_free_path_along_best_axis_1e-16_ohm_m2": 13.6, "resistivity_times_mean_free_path_along_worst_axis_1e-16_ohm_m2": 13.8}, "ground_state": {"method": "r²SCAN", "program": "dft", "energy_above_hull_meV_per_atom": 71, "magnetic_order": "none"}, "notes_on_the_results": {"notes": ["The plasma frequency is 3.88 eV in the ab plane and 4.15 along c, with a root mean square of 3.97. On their own k-mesh, these sums have 0.70 states per eV and atom at the Fermi level.", "The resistivity times λ is 13.6 × 10⁻¹⁶ Ω m² in the ab plane and 13.8 along c, with a harmonic mean of 13.7."]}, "run_times": {"this_property": ["r²SCAN single point with band energies, 5 runs (4 atoms, 576 k-points): from 15 s (bands at 98 k-points) to 27 s (bands at 320 k-points) on 4 vCPUs (AMD EPYC), summing to 1.9 min.", "BoltzTraP2, band interpolation and Boltzmann transport, 3 runs (4 atoms, 4 bands): from 5 s (98 irreducible k-points) to 7 s (594 irreducible k-points) on 4 vCPUs (Intel Xeon), summing to 18 s.", "Together these used 8.9 vCPU-minutes."]}}